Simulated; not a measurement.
{"subject": "A step of wet etching: the Zn–O bond of Zn(OH)(H₂O)₂–OGa(OH)₂(H₂O), attacked in water by HCl, with 3 further water molecules", "context": "The cluster is a free molecule that stands for one site of an oxide of In, Ga, Zn or Sn, such as IGZO or ITO, with no lattice to hold it. A metal starts with at most four neighbours here, fewer than it has in many solids, and so may react far more easily than its film. Its levels include its uptake of water, which is taken to be fast, so they aren't like for like with a nonmetal's. It can take up only the case's own few waters, which it shares with any second metal, so it may still have too few. The etchant is met in hydrochloric acid and the SC-2 clean. Clusters and etchants are crossed systematically, so this needn't be a workable etch, and one step's rate isn't a film's etch rate.", "cluster_smiles": "[OH][Ga]([OH])(<-[OH2])[O:2][Zn:1]([OH])(<-[OH2])<-[OH2]", "etchant_smiles": "[ClH:3]", "numbered_atoms": "1 is the centre, 2 leaves it, and 3 or an atom like it attacks. Protons on N, O, S and halogens are free to move, so the names are of the starting forms.", "total_charge": 0, "method": {"search": "A learned potential (OrbMol-v2), with a correction for the solvent that we fitted to DFT, searched at random for the complexes, intermediates and saddles, with protons passing directly or by way of the other molecules. It kept only paths on which the named etchant breaks the named bond, though a water may bind the centre too, and which leave the cluster's other bonds whole. So an attack by another of the molecules, on another bond or on a capping group may be faster. It also left out structures with a further bridge to a metal, which can be much lower. Most of that search ran on a quicker network that we taught to copy the potential, which then refined the lowest. A second search tried more of the waters on each metal, and other ways of sharing them and their protons, at the minima and saddles of the likelier paths, and a third did so again at those that then seemed to decide the barrier. DFT converged those that seemed clearly lower, and ωB97M-V chose among them. B3LYP-D4 binds each of a metal's ligands about 10 kJ/mol more weakly than ωB97M-V. That, and its liking for H₃O⁺, were then allowed for in choosing those forms, the paths and the side wells. All structures are closed shells, so no path by way of radicals, or of the solid's own electrons and holes, was searched.", "structures_and_vibrations": "B3LYP-D4 in PySCF, in a C-PCM continuum of water with SMD's radii (but at least 2 Å for metals), then converged the lowest candidates, followed each saddle downhill to both its ends by relaxations in short steps, and gave the vibrations, by differences of its forces. Its basis is def2-SVP on H to F, and def2-TZVP on heavier atoms without the main groups' f functions, with diffuse functions on N, chalcogens and halogens. Every structure, vibration and energy here is from DFT or beyond. ", "energies": "Final energies are single points by PySCF, in the def2-TZVPD basis with density fitting, in SMD's continuum of water at 25 °C, with SMD18's radii for Br and I and at least 2 Å for each metal. Elements past Kr have def2's scalar-relativistic core potentials, and there is no other relativity, no spin–orbit coupling and no counterpoise correction. The second continuum is C-PCM, with 1.2 times the van der Waals radii (1.32 Å for H, and at least 2.4 Å for metals) and no surface tensions. The values in a vacuum are on the same structures. There most ions with two or more negative charges don't bind their last electrons, which only the basis holds in. CCSD(T) is a composite estimate of its basis limit in a vacuum, with ωB97M-V's solvation energy added: Hartree–Fock in quadruple zeta, MP2's correlation extrapolated from triple and quadruple zeta (both by PySCF), and Psi4's DLPNO-CCSD(T) less its local MP2 in triple zeta, with its normal cut-offs, but for a tight one on pairs and looser ones on triples. The bases are jun-cc-pV(n+d)Z for H, B to F and Al to Cl, cc-pwCVnZ for the d block, and aug-cc-pwCVnZ less its highest diffuse shell for the heavier p block, with core potentials from Cu on. The d block's outer cores and the heavier p block's d shells are correlated, and other cores are frozen. On 14 small reactions of ours, the local approximation was 0.014 eV (0.6% of their mean size) from canonical CCSD(T) on average, and at most 0.04 eV (3%), and bound every complex a little too weakly.", "charges_and_bond_orders": "Charges, Wiberg's bond orders (both in intrinsic atomic orbitals) and frontier levels are ωB97M-V's in SMD. Atoms are numbered by their lines in that point's own structure, and angles are in degrees.", "free_energies": "A free energy adds to each method's energy the zero-point and thermal terms of a rigid rotor and harmonic oscillator, with Grimme's free-rotor entropy for soft modes, at 1 mol/L. Each state is the lowest arrangement that was found for it, with no symmetry number or entropy of conformers, so values are for one bond. Changes of conformer and of hydrogen bonds, the moves of protons away from an intermediate's centre or within the reactants' and products' complexes, and a metal's uptake of water are all taken to be fast.", "barriers_and_rates": "The barrier is the largest rise in free energy along the path, from the separate reactants, their complex, or any intermediate that is reached before that rise's top. B3LYP-D4, with estimated thermal terms, judges which minima off the path are so reached. But where such a minimum seemed deep enough to raise the barrier, and its way in lay within about 30 kJ/mol of that top, ωB97M-V at 25 °C settles it for all methods. Every method's barrier is along the path that is lowest by ωB97M-V, which needn't be its own lowest. Rates are Eyring's, with no tunnelling or recrossing. The continuum is that of pure water at 25 °C at every temperature, which is a rough stand-in for a hot or concentrated bath, and its own entropy is counted in the energy. Bringing molecules together costs a gas's entropy here, so a barrier from the separate reactants probably grows too fast with temperature, by roughly 15 kJ/mol in 100 K, and these rates give no reliable activation energy."}, "known_errors": "These calculations missed their check against measurements, in every method. On 31 measured rates of molecules in water, ωB97M-V's barriers are 13 kJ/mol (17%) off on average, which is over a hundredfold in rate. It orders 49 of 53 clearly different pairs of molecules' rates rightly, but its differences are about as far off as the measured ones are large. Against 19 etch rates of Si, Ge and their compounds, each taken as one site's barrier, it's 27 kJ/mol (30%) off, and orders only 16 of 21 clear pairs rightly, so it doesn't predict selectivities. Its 22 activation energies are 30 kJ/mol (51%) too low on average. No molecule tested an oxidation, fluoride's attack on Si, or any bond of Si or Ge but Si–O, and nothing tested HfO₂, ZrO₂, a low-k film or any III–V compound but AlN. For metals, ωB97M-V's barriers are 15 kJ/mol (29%) too low on average for eight exchanges on dissolved Al and Ga. Against nine etch rates of metals' oxides they are 44 (54%) too low, and order only 8 of 14 clear pairs rightly. In our own tests, three new searches in place of the one, with an earlier and less thorough way of following them up, moved 102 barriers by 4 kJ/mol (6%) on average, 13 of them by over 10, and by at most 26. Converging and vibrating the structures again in a triple-zeta basis on every atom moved 21 smaller cases' barriers by 1.2 kJ/mol (1.4%) on average, and by at most 4. The forces leave out the grid's response. Adding it, on a finer grid, moved 34 structures' free energies by 0.3 kJ/mol on average (0.4% of a typical barrier), and by at most 3.", "separate_reactants": {"about": "The zero of every level is the cluster alone at 1 mol/L, and the etchant together with its waters at 1 mol/L, each in the continuum. That leaves out the coming together of Cl⁻ and H₃O⁺ from a dilute bath, whose free energy is +22 kJ/mol by ωB97M-V at 1 mol/L, from three waters round each. The cluster's form has OH(Ga) and OH(Ga)(Zn) in place of the named form's O(Ga)(Zn) and OH₂(Ga), since none was found that is clearly lower by ωB97M-V. Its metal has taken up no more water there, so the other levels include any that it then binds.", "cluster": {"centre": "Zn2", "centre's_charge": 1.56, "centre's_neighbours": [{"atoms": "Zn2–O5", "group": "OH(Ga), which leaves", "length_ang": 2.011, "bond_order": 0.14, "charge": -0.97, "hydrogen_bonds_accepted": 0}, {"atoms": "Zn2–O1", "group": "OH", "length_ang": 1.886, "bond_order": 0.29, "charge": -1.19, "hydrogen_bonds_accepted": 0, "angle_from_the_leaving_atom": 126}, {"atoms": "Zn2–O3", "group": "OH₂", "length_ang": 2.064, "bond_order": 0.13, "charge": -0.84, "hydrogen_bonds_accepted": 0, "angle_from_the_leaving_atom": 96}, {"atoms": "Zn2–O4", "group": "OH₂", "length_ang": 2.059, "bond_order": 0.12, "charge": -0.85, "hydrogen_bonds_accepted": 0, "angle_from_the_leaving_atom": 97}], "highest_filled_eV": -10.347, "lowest_empty_eV": 0.293}, "etchant_with_its_waters": {"molecules": "Cl⁻ + H₃O⁺ + 2 H₂O", "highest_filled_eV": -9.665}}, "mechanism": "binding first: the metal takes a new group, beside its waters or in place of one, and the bond breaks afterwards", "lowest_path_found": [{"point": "the reactants' complex", "molecules": "GaZnH₁₄O₉⁺ + Cl⁻ + H₂O", "free_energy_at_25_C_kJ_per_mol": {"ωB97M-V": -76.1, "PBE0-D3(BJ)": -60.5, "r²SCAN-D4": -69.3, "LC-ωPBE-D3(BJ)": -62.8, "ωB97M-V in C-PCM": -92.5}, "energy_without_thermal_terms_by_ωB97M-V_kJ_per_mol": -142.8, "centre": "Zn6", "centre's_charge": 1.57, "centre's_neighbours": [{"atoms": "Zn6–O5", "group": "OH(Ga), which leaves", "length_ang": 2.078, "bond_order": 0.12, "charge": -0.95, "hydrogen_bonds_accepted": 0}, {"atoms": "Zn6–O7", "group": "OH₂", "length_ang": 2.161, "bond_order": 0.11, "charge": -0.81, "hydrogen_bonds_accepted": 0, "angle_from_the_leaving_atom": 174}, {"atoms": "Zn6–O9", "group": "OH₂", "length_ang": 2.157, "bond_order": 0.1, "charge": -0.8, "hydrogen_bonds_accepted": 0, "angle_from_the_leaving_atom": 90}, {"atoms": "Zn6–O11", "group": "OH₂", "length_ang": 2.13, "bond_order": 0.12, "charge": -0.83, "hydrogen_bonds_accepted": 0, "angle_from_the_leaving_atom": 91}, {"atoms": "Zn6–O12", "group": "OH₂", "length_ang": 2.16, "bond_order": 0.11, "charge": -0.83, "hydrogen_bonds_accepted": 0, "angle_from_the_leaving_atom": 98}, {"atoms": "Zn6–O13", "group": "OH₂", "length_ang": 2.142, "bond_order": 0.12, "charge": -0.84, "hydrogen_bonds_accepted": 0, "angle_from_the_leaving_atom": 89}]}, {"point": "saddle 1", "what": "Between the two ends of its descents, Zn6–Cl10 forms.", "unstable_mode_per_cm": "64i", "that_mode_mostly_changes": ["Zn6–Cl10"], "free_energy_at_25_C_kJ_per_mol": {"ωB97M-V": -55.4, "PBE0-D3(BJ)": -43.8, "r²SCAN-D4": -48.8, "LC-ωPBE-D3(BJ)": -43.5, "ωB97M-V in C-PCM": -72.4}, "energy_without_thermal_terms_by_ωB97M-V_kJ_per_mol": -124.8, "centre": "Zn6", "centre's_charge": 1.56, "centre's_neighbours": [{"atoms": "Zn6–O5", "group": "OH(Ga), which leaves", "length_ang": 2.04, "bond_order": 0.15, "charge": -0.95, "hydrogen_bonds_accepted": 0}, {"atoms": "Zn6–O7", "group": "OH₂", "length_ang": 2.162, "bond_order": 0.11, "charge": -0.82, "hydrogen_bonds_accepted": 0, "angle_from_the_leaving_atom": 89}, {"atoms": "Zn6–O9", "group": "OH₂", "length_ang": 2.093, "bond_order": 0.13, "charge": -0.81, "hydrogen_bonds_accepted": 0, "angle_from_the_leaving_atom": 145}, {"atoms": "Zn6–Cl10", "group": "Cl", "length_ang": 2.991, "bond_order": 0.05, "charge": -0.83, "hydrogen_bonds_accepted": 2, "angle_from_the_leaving_atom": 75}, {"atoms": "Zn6–O11", "group": "OH₂", "length_ang": 2.139, "bond_order": 0.11, "charge": -0.83, "hydrogen_bonds_accepted": 0, "angle_from_the_leaving_atom": 92}, {"atoms": "Zn6–O12", "group": "OH₂", "length_ang": 2.055, "bond_order": 0.13, "charge": -0.85, "hydrogen_bonds_accepted": 0, "angle_from_the_leaving_atom": 109}]}, {"point": "intermediate 1", "what": "an intermediate with the bond whole, and a new group other than water on the metal", "molecules": "GaZnH₈O₆Cl + 4 H₂O", "free_energy_at_25_C_kJ_per_mol": {"ωB97M-V": -81.1, "PBE0-D3(BJ)": -81.5, "r²SCAN-D4": -78.6, "LC-ωPBE-D3(BJ)": -79.5, "ωB97M-V in C-PCM": -91.6}, "energy_without_thermal_terms_by_ωB97M-V_kJ_per_mol": -149.2, "centre": "Zn6", "centre's_charge": 1.51, "centre's_neighbours": [{"atoms": "Zn6–O5", "group": "OH(Ga), which leaves", "length_ang": 1.989, "bond_order": 0.15, "charge": -0.98, "hydrogen_bonds_accepted": 0}, {"atoms": "Zn6–O7", "group": "OH₂", "length_ang": 2.031, "bond_order": 0.14, "charge": -0.86, "hydrogen_bonds_accepted": 0, "angle_from_the_leaving_atom": 99}, {"atoms": "Zn6–O9", "group": "OH₂", "length_ang": 2.044, "bond_order": 0.14, "charge": -0.86, "hydrogen_bonds_accepted": 0, "angle_from_the_leaving_atom": 104}, {"atoms": "Zn6–Cl10", "group": "Cl", "length_ang": 2.233, "bond_order": 0.3, "charge": -0.79, "hydrogen_bonds_accepted": 0, "angle_from_the_leaving_atom": 119}]}, {"point": "saddle 2", "what": "Between the two ends of its descents, Zn6–O5 breaks.", "unstable_mode_per_cm": "84i", "that_mode_mostly_changes": ["O5–Zn6"], "free_energy_at_25_C_kJ_per_mol": {"ωB97M-V": -62.3, "PBE0-D3(BJ)": -49.7, "r²SCAN-D4": -56.8, "LC-ωPBE-D3(BJ)": -51.6, "ωB97M-V in C-PCM": -75.8}, "energy_without_thermal_terms_by_ωB97M-V_kJ_per_mol": -132.8, "centre": "Zn6", "centre's_charge": 1.52, "centre's_neighbours": [{"atoms": "Zn6–O5", "group": "OH(Ga), which leaves", "length_ang": 2.608, "bond_order": 0.04, "charge": -0.91, "hydrogen_bonds_accepted": 1}, {"atoms": "Zn6–O7", "group": "OH₂", "length_ang": 2.112, "bond_order": 0.12, "charge": -0.83, "hydrogen_bonds_accepted": 0, "angle_from_the_leaving_atom": 81}, {"atoms": "Zn6–O8", "group": "OH₂", "length_ang": 2.102, "bond_order": 0.12, "charge": -0.84, "hydrogen_bonds_accepted": 0, "angle_from_the_leaving_atom": 89}, {"atoms": "Zn6–O9", "group": "OH₂", "length_ang": 2.189, "bond_order": 0.1, "charge": -0.82, "hydrogen_bonds_accepted": 0, "angle_from_the_leaving_atom": 66}, {"atoms": "Zn6–Cl10", "group": "Cl", "length_ang": 2.319, "bond_order": 0.24, "charge": -0.83, "hydrogen_bonds_accepted": 0, "angle_from_the_leaving_atom": 167}, {"atoms": "Zn6–O13", "group": "OH₂", "length_ang": 2.14, "bond_order": 0.11, "charge": -0.82, "hydrogen_bonds_accepted": 0, "angle_from_the_leaving_atom": 79}]}, {"point": "the products' complex", "molecules": "ZnH₈O₄Cl⁺ + GaH₄O₄⁻ + 2 H₂O", "free_energy_at_25_C_kJ_per_mol": {"ωB97M-V": -75.8, "PBE0-D3(BJ)": -71.9, "r²SCAN-D4": -74.0, "LC-ωPBE-D3(BJ)": -71.2, "ωB97M-V in C-PCM": -86.6}, "energy_without_thermal_terms_by_ωB97M-V_kJ_per_mol": -144.0, "centre": "Zn6", "centre's_charge": 1.52, "centre's_neighbours": [{"atoms": "Zn6–O5", "group": "OH(Ga), which leaves", "length_ang": 3.871, "bond_order": 0, "charge": -0.88, "hydrogen_bonds_accepted": 1}, {"atoms": "Zn6–O7", "group": "OH₂", "length_ang": 2.179, "bond_order": 0.1, "charge": -0.83, "hydrogen_bonds_accepted": 0}, {"atoms": "Zn6–O8", "group": "OH₂", "length_ang": 2.053, "bond_order": 0.14, "charge": -0.85, "hydrogen_bonds_accepted": 0}, {"atoms": "Zn6–O9", "group": "OH₂", "length_ang": 2.071, "bond_order": 0.13, "charge": -0.84, "hydrogen_bonds_accepted": 0}, {"atoms": "Zn6–Cl10", "group": "Cl", "length_ang": 2.276, "bond_order": 0.27, "charge": -0.82, "hydrogen_bonds_accepted": 0}, {"atoms": "Zn6–O13", "group": "OH₂", "length_ang": 2.159, "bond_order": 0.1, "charge": -0.83, "hydrogen_bonds_accepted": 0}]}], "barrier": {"at_25_C_kJ_per_mol": {"ωB97M-V": 20.7, "PBE0-D3(BJ)": 31.8, "r²SCAN-D4": 21.7, "LC-ωPBE-D3(BJ)": 27.9, "ωB97M-V in C-PCM": 20.1}, "range_over_the_methods_kJ_per_mol": 11.7, "that_range_as_percent_of_ωB97M-V's_barrier": 57, "by_ωB97M-V_it_runs": "from the reactants' complex to saddle 1", "its_parts_by_ωB97M-V_kJ_per_mol": {"energy_in_a_vacuum": -11.7, "the_continuum": 29.7, "zero_point_energy": 0.1, "thermal_enthalpy": -2.8, "minus_T_times_entropy": 5.4}, "the_same_rise_by_the_structures'_B3LYP-D4_kJ_per_mol": 17.1}, "rates": [{"celsius": 25, "barrier_by_ωB97M-V_kJ_per_mol": 20.7, "log10_of_the_rate_per_second_with_1_mol_per_L_of_etchant_with_its_parts_together": {"ωB97M-V": 9.2, "PBE0-D3(BJ)": 7.2, "r²SCAN-D4": 9.0, "LC-ωPBE-D3(BJ)": 7.9, "ωB97M-V in C-PCM": 9.3}}, {"celsius": 80, "barrier_by_ωB97M-V_kJ_per_mol": 21.6, "log10_of_the_rate_per_second_with_1_mol_per_L_of_etchant_with_its_parts_together": {"ωB97M-V": 9.7, "PBE0-D3(BJ)": 8.1, "r²SCAN-D4": 9.6, "LC-ωPBE-D3(BJ)": 8.7, "ωB97M-V in C-PCM": 9.8}}], "net_reaction": {"about": "That bond's reaction with the neutral reagent, between separate molecules in the continuum with no explicit water, each at 1 mol/L but for water, which is pure. The form of [OH][Zn](<-[OH2])(<-[OH2])[O][Ga]([OH])([OH])<-[OH2] that is used has OH(Ga) and OH(Ga)(Zn) in place of the named form's O(Ga)(Zn) and OH₂(Ga), since none was found that is clearly lower by ωB97M-V. Against eight measured equilibria, ωB97M-V's net reactions are 28 kJ/mol (109%) too favourable for the four in which HF replaces a borate's OH, and 6 (47%) off on average for the rest.", "smiles": "Cl + [OH][Zn](<-[OH2])(<-[OH2])[O][Ga]([OH])([OH])<-[OH2] >> [OH][Ga]([OH])([OH])<-[OH2] + [OH][Zn](<-[OH2])(<-[OH2])[Cl]", "free_energy_at_25_C_kJ_per_mol": {"ωB97M-V": -42.1, "PBE0-D3(BJ)": -38.6, "r²SCAN-D4": -33.8, "LC-ωPBE-D3(BJ)": -38.0, "CCSD(T)": -43.0, "ωB97M-V in C-PCM": -24.2}, "energy_without_thermal_terms_by_ωB97M-V_kJ_per_mol": -19.9}, "starts_in_the_search": 12425, "series": ["Zn(OH)(H₂O)₂ bound to a metal through O, in which what changes is the group that leaves", "Zn(OH)(H₂O)₂–OGa(OH)₂(H₂O) with each etchant"], "structures_ang": {"the separate cluster": ["O -1.766 -0.683 -3.042", "Zn -0.853 -0.131 -1.487", "O -1.655 1.372 -0.321", "O 0.998 0.694 -1.856", "O -0.300 -1.306 0.049", "Ga 0.773 -0.483 1.394", "O -0.470 0.799 1.933", "O 1.454 -1.656 2.628", "O 2.139 0.405 0.481", "H -2.630 -1.054 -2.815", "H -1.282 1.260 0.613", "H -2.621 1.342 -0.241", "H 1.544 0.648 -1.005", "H 0.982 1.625 -2.127", "H -0.065 1.530 2.424", "H 0.753 -2.093 3.135", "H 0.032 -2.173 -0.229", "H 2.968 -0.097 0.465"], "the reactants' complex": ["O 0.637 -1.228 2.113", "Ga -1.103 -0.543 2.027", "O -2.233 -1.610 3.013", "O -1.205 1.292 2.331", "O -1.426 -0.546 0.168", "Zn -0.086 0.424 -1.090", "O 1.144 1.596 -2.426", "O 0.842 -3.057 0.091", "O -1.645 0.684 -2.558", "Cl 2.464 3.244 -0.137", "O 0.467 -1.417 -2.007", "O 1.700 0.175 0.099", "O -0.516 2.253 -0.062", "H 0.973 -1.392 3.006", "H -3.085 -1.177 3.169", "H 1.699 2.192 -1.863", "H -0.698 1.581 3.104", "H 1.774 1.045 -2.917", "H 0.820 -2.461 0.884", "H 1.707 -3.493 0.119", "H -1.587 1.522 -3.045", "H -2.535 0.672 -2.170", "H 0.631 -2.080 -1.278", "H -0.240 -1.795 -2.554", "H -0.765 2.010 0.877", "H 1.483 -0.269 0.960", "H 2.066 1.063 0.299", "H 0.332 2.748 0.015", "H -1.614 -1.435 -0.169"], "saddle 1": ["O 1.933 0.276 1.864", "Ga 1.016 1.629 0.981", "O -0.769 1.790 1.535", "O 1.786 3.304 1.030", "O 0.906 0.906 -0.757", "Zn -0.526 -0.463 -1.243", "O 1.030 -1.799 -1.927", "O -1.715 -0.511 2.526", "O -1.783 -1.170 -2.761", "Cl -0.688 1.600 -3.404", "O -2.090 0.851 -0.607", "O -0.800 -1.745 0.339", "O 1.888 -2.090 0.653", "H 1.761 0.260 2.817", "H -0.967 2.630 1.975", "H -1.415 0.399 2.256", "H 2.752 3.254 0.983", "H 1.632 -1.366 -2.553", "H 0.775 1.579 -1.449", "H -2.682 -0.460 2.570", "H -1.682 -0.425 -3.396", "H -1.439 -1.957 -3.216", "H 0.091 -2.068 0.614", "H -2.078 1.511 -1.325", "H 1.567 -1.972 -1.115", "H 1.979 -1.225 1.152", "H -1.194 -1.318 1.152", "H 2.437 -2.741 1.113", "H -1.722 1.320 0.193"], "intermediate 1": ["O 0.545 -2.065 -0.471", "Ga 0.727 -1.388 1.269", "O 1.731 -2.437 2.404", "O -0.959 -1.123 2.013", "O 1.503 0.298 0.915", "Zn 1.119 1.281 -0.772", "O 1.534 -0.204 -2.095", "O 0.849 2.105 2.871", "O -0.921 1.399 -0.803", "Cl 2.110 3.253 -1.111", "O -1.635 -1.057 -1.679", "O -0.383 -0.268 -4.002", "O -1.591 1.431 1.798", "H 0.723 -3.016 -0.530", "H -1.293 0.534 -1.122", "H 1.129 2.999 2.623", "H -1.020 -1.486 2.909", "H 0.923 -0.169 -2.879", "H 1.269 -1.031 -1.601", "H -0.089 2.037 2.576", "H 2.620 -2.595 2.052", "H -2.471 -1.485 -1.442", "H -2.486 1.632 2.108", "H -1.443 0.449 1.950", "H -0.699 0.607 -4.273", "H -1.009 -0.562 -3.301", "H -1.251 1.492 0.132", "H 1.383 0.924 1.671", "H -0.912 -1.558 -1.212"], "saddle 2": ["O 0.120 0.549 -2.149", "Ga 1.123 1.366 -0.794", "O 2.384 0.156 -0.114", "O 1.845 2.945 -1.412", "O -0.154 1.473 0.567", "Zn -0.987 -0.897 1.270", "O -2.791 -0.141 0.472", "O -0.543 -1.604 -0.659", "O -1.194 0.619 2.835", "Cl -1.712 -2.796 2.385", "O 2.059 -2.413 -0.972", "O -2.470 1.176 -1.830", "O 1.063 -1.003 1.873", "H 0.572 0.442 -2.999", "H 3.265 0.538 0.012", "H -3.228 0.473 1.082", "H 2.454 3.336 -0.768", "H -2.695 0.356 -0.391", "H 0.332 -2.065 -0.686", "H -0.413 -0.863 -1.310", "H -0.632 0.422 3.601", "H -0.682 1.254 2.280", "H 2.313 -1.496 -0.695", "H 2.462 -2.996 -0.312", "H 1.354 -1.926 1.921", "H -1.529 0.968 -2.075", "H -3.012 0.816 -2.548", "H 1.657 -0.569 1.196", "H -0.962 1.882 0.222"], "the products' complex": ["O 2.495 2.983 0.346", "Ga 1.334 1.548 0.372", "O 0.283 1.411 -1.178", "O 2.329 -0.032 0.499", "O 0.143 1.507 1.812", "Zn -1.183 -1.751 0.196", "O -2.950 -0.809 -0.664", "O -0.194 -1.172 -1.507", "O -1.541 -0.465 1.780", "Cl -2.000 -3.871 0.335", "O 2.485 -1.656 -1.660", "O -2.353 1.799 -0.866", "O 0.737 -2.073 1.127", "H 2.017 3.826 0.340", "H 0.688 1.839 -1.947", "H -2.781 0.169 -0.771", "H 3.106 0.057 1.071", "H -3.147 -1.141 -1.554", "H 0.729 -1.523 -1.589", "H -0.058 -0.180 -1.470", "H -0.901 0.325 1.801", "H -2.432 -0.083 1.753", "H 2.568 -1.054 -0.876", "H 2.806 -2.517 -1.351", "H 1.359 -1.304 0.972", "H -2.492 2.233 -0.011", "H -1.365 1.740 -0.969", "H 0.650 -2.152 2.089", "H -0.330 2.346 1.921"]}, "run_times": ["search by a learned potential (OrbMol-v2) plus a model of solvation (29 atoms): 1,034 s on 32 vCPUs (AMD EPYC).", "convergence of saddles, with the descents to their ends, by B3LYP-D4 in C-PCM water, in PySCF, 3 runs (29 atoms): 603 to 828 s each on 16 vCPUs (AMD EPYC).", "relaxation of the lowest candidates by B3LYP-D4 in C-PCM water, in PySCF, 5 runs (29 atoms): 234 to 604 s each on 16 vCPUs (AMD EPYC).", "search by a learned potential (OrbMol-v2) plus a model of solvation, 8 runs (11 to 29 atoms): 89 to 2,041 s each on 16 vCPUs (AMD EPYC, Intel Xeon).", "vibrations by B3LYP-D4 in C-PCM water, in PySCF, 7 runs (29 atoms): 695 to 1,212 s each on 32 vCPUs (AMD EPYC).", "def2-TZVPD single points in PySCF, in four functionals in SMD water, and in ωB97M-V also in C-PCM and a vacuum, 8 runs (29 atoms): 614 to 1,163 s each on 8 vCPUs (AMD EPYC, Intel Xeon).", "relaxation of the lowest candidates by B3LYP-D4 in C-PCM water, in PySCF (18 atoms): 276 s on 8 vCPUs (AMD EPYC).", "vibrations by B3LYP-D4 in C-PCM water, in PySCF (18 atoms): 367 s on 16 vCPUs (AMD EPYC).", "relaxation of the lowest candidates by B3LYP-D4 in C-PCM water, in PySCF, 4 runs (2 to 11 atoms): 16 to 324 s each on 4 vCPUs (AMD EPYC).", "vibrations by B3LYP-D4 in C-PCM water, in PySCF, 4 runs (2 to 11 atoms): 7 to 170 s each on 4 vCPUs (AMD EPYC).", "search by a learned potential (OrbMol-v2) plus a model of solvation, 3 runs (2 to 10 atoms): 9 to 241 s each on 4 vCPUs (AMD EPYC).", "def2-TZVPD single points in PySCF, in four functionals in SMD water, and in ωB97M-V also in C-PCM and a vacuum, 5 runs (2 to 18 atoms): 9 to 334 s each on 4 vCPUs (AMD EPYC)."]}